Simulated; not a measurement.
{"formula": "ScInS2", "space_group": "R-3m", "property": "point defect", "of": {"defect": "Sc on In's site"}, "method": {"name": "HSE06 supercell at one k-point, with the atoms held where r²SCAN left them after a search in PBEsol, and corrected for its size", "program": "VASP 6.6.1, with our DFT code for the band gap and the permittivities, and pydefect 0.10.1 for the correction"}, "notes": ["Charges from +2 to 0 were calculated, in a supercell of 48 atoms whose images lie 10.8 Å apart. There, at one mean-value k-point, away from Γ, VASP relaxed 13 defect structures with PBEsol, and then, with r²SCAN, the best at each charge that the defect held. A relaxation stops, often at its first step in the second functional, once it is predicted to gain under 4 meV more in the first or 8 meV in the second, and that gain is counted. One that runs out of steps may have up to 50 meV left. The size correction (after Kumagai and Oba) uses a static permittivity of 44 to 119 by axis.", "VASP then ran HSE06 on four of the defect's structures and on the perfect cell, with the atoms held. Those are the states that were stable in r²SCAN or might become so, with any other spin that lay lowest in PBEsol but that neither of the two could hold, and the hybrid hasn't tested any other charge. The valence-band top is the perfect cell's highest level, moved by r²SCAN's step from its k-point to the true top, and the gap of 0.8 eV is HSE06's by our DFT code."], "caution": "Some of these results are doubtful; see the notes after them.", "values": {"host_band_gap_eV": 0.83, "stable_charges": null, "transition_levels": [{"charges": "+2/0", "above_valence_band_eV": null, "below_conduction_band_eV": null}]}, "structure": {"cell": {"a": 3.753, "c": 22.289}, "sites": [["Sc", "3a", 0, 0, 0], ["In", "3b", 0, 0, 0.5], ["S", "6c", 0, 0, 0.2691]], "relaxed_in": "r²SCAN", "starting_structure": "a calculated one from the Alexandria database"}, "ground_state": {"method": "r²SCAN", "program": "our DFT code", "energy_above_hull_meV_per_atom": 49, "magnetic_order": "none"}, "notes_on_the_results": {"notes": ["As the Fermi level rises through the gap, the defect's charge seems to go from +2 to 0. (+2/0) isn't settled: at a charge of +1, the study in r²SCAN, with self-interaction taken out, traps its electron, and the hybrid binds it less than that study does, and by under 0.6 eV if at all, on a structure from that study. Whatever that state's energy, the charges +2 and 0 cross 0.47 eV above the valence-band top and 0.36 eV below the conduction-band bottom. The charge of 0 may not be stable at all, since the state at a charge of +1 may lie lower. No negative state was found to be stable in the gap.", "Counting from the valence-band top, the study from r²SCAN's energies, in the same gap, has (+2/0) at 0.44 eV.", "At a charge of +2, it has 4 S at 2.52 to 2.73 Å and 2 In at 3.01 Å, where In had 6 S at 3.15 Å and 6 In at 3.75 Å (of which 4 In are now 4.42 to 5.68 Å away and 3 S are now 4.58 to 4.77 Å away), and lies 2.3 Å off the site, and 2 In atoms have moved 0.8 Å away from the defect's site. At a charge of 0, it has 4 S at 2.58 to 2.71 Å and 2 In at 3.03 Å, where In had 6 S at 3.15 Å and 6 In at 3.75 Å (of which 4 In are now 4.41 to 5.86 Å away and 3 S are now 4.69 to 4.84 Å away), and lies 2.4 Å off the site, and 2 In atoms have moved 0.9 Å away from the defect's site.", "Where Sc has a partly filled d or f shell, its levels are less sure, since its structures and spins come from semilocal functionals, and a hybrid too can misplace such a shell. No run was made at a negative charge, since the search stops where PBEsol shows no level of the defect's own for more electrons, so such a state isn't ruled out.", "These further numbers aren't settled. A state at a charge of +1 isn't counted, since a carrier is bound less than in r²SCAN with its self-interaction taken out. If it is counted, then by HSE06's own states, at +2, +1 and 0, the metastable (+2/+1) lies 0.26 eV below the conduction-band bottom.", "At a charge of +2 and 0 it has moved so far that it is really an interstitial beside a vacancy. Only the nearest neighbours are listed, so longer bonds may be left out.", "The remaining notes are on the crystal's structure and ground state.", "Another structure of this formula, one built by analogy with a form of TlScS₂, in space group P6_3/mmc, lies 7 meV per atom below the crystal.", "At its size, the gap in r²SCAN is typically 20 to 40% too narrow, by our tests, and can be under half the real one."], "on_the_method": {"known_error": "This sort of defect wasn't checked systematically, but donors' levels deeper than 0.1 eV were 0.3 eV from measured ones on average, and anion vacancies' 0.5 eV."}}, "run_times": {"this_property": ["Our DFT code, r²SCAN single point, 2 runs (4 atoms): 4 s (100 k-points) and 4 s (400 k-points) on 4 vCPUs (Intel Xeon).", "Our DFT code, HSE06 single point with band energies (4 atoms, 196 k-points, bands at 2 k-points): 23 s on 16 vCPUs (Intel Xeon).", "Our DFT code, r²SCAN single point with band energies (4 atoms, 256 k-points, bands at 4 k-points): 4 s on 4 vCPUs (Intel Xeon).", "Our DFT code, r²SCAN DFPT Γ-point phonons, permittivity and Born charges with their ground state (4 atoms, 196 k-points, further k-points of its own for the field's response): 45 s on 4 vCPUs (Intel Xeon).", "Our DFT code, r²SCAN DFPT Γ-point phonons with their ground state (4 atoms, 722 k-points): 26 s on 16 vCPUs (Intel Xeon).", "pydefect, finite-size charge corrections, 20 runs: 2 to 5 s each on 4 vCPUs, summing to 51 s.", "Its runs, timed or not, include those on the perfect crystal, and the semilocal search for the defect's structures."]}}